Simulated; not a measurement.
{"formula": "CsAgHfTe3", "space_group": "P2_1/m", "property": "point defect", "of": {"defect": "F on Te's site", "site": ["Te", "2e", 0.7472, 0.25, 0.4348]}, "method": {"name": "r²SCAN+rVV10 supercell at one k-point, searched from several starting structures in PBEsol, corrected for its size, and set against HSE06's band edges", "program": "VASP 6.6.1, with our DFT code for the band edges and the permittivity, and pydefect 0.10.1 for the correction"}, "notes": ["F₂ is taken as no richer than at 1000 K and 1 bar, and all else is at 0 K.", "The remaining notes are on the crystal's structure and ground state.", "r²SCAN+rVV10 puts Cu's and Ag's filled d levels too high, so such a compound's gap is typically 0.6 to 1.1 eV too narrow, and can close.", "With spin–orbit coupling a gap in r²SCAN+rVV10 is usually too narrow, so it needn't be nearer the real one than the gap without."], "caution": "Some of these results are doubtful; see the notes after them.", "structure": {"cell": {"a": 9.495, "b": 4.231, "c": 10.968, "beta": 113.51}, "sites": [["Cs", "2e", 0.2496, 0.25, 0.2774], ["Ag", "2e", 0.0723, 0.25, 0.6004], ["Hf", "2e", 0.6935, 0.25, 0.1632], ["Te", "2e", 0.1119, 0.25, 0.8663], ["Te", "2e", 0.5338, 0.25, 0.8705], ["Te", "2e", 0.7472, 0.25, 0.4348]], "relaxed_in": "r²SCAN+rVV10", "starting_structure": "a calculated one, made by putting other elements into a structure from the Materials Project or the Crystallography Open Database and relaxing it with the learned potential PET-OMat"}, "values": {"host_band_gap_eV": 0.77, "stable_charges": [1, -1], "further_charges_may_be_stable": true, "transition_levels": [{"charges": "+1/-1", "above_valence_band_eV": 0.69, "below_conduction_band_eV": 0.09}], "formation_energy_with_fermi_level_at_valence_band_top_eV": {"+1": 1.11, "-1": 2.49}, "formation_energy_with_fermi_level_in_mid_gap_eV": 1.5, "growth_for_these_energies": {"favours_the_defect": "most", "chemical_potentials_from_elements_at_0_K_eV": {"F": -4.89, "Te": -0.87}, "in_equilibrium_with": ["elemental Ag", "solid HfTe₂ from the Materials Project", "solid CsHfF₅ (structure by analogy)", "solid Cs₂HfTe₃ from Alexandria"]}}, "ground_state": {"method": "r²SCAN+rVV10", "program": "our DFT code", "energy_above_hull_meV_per_atom": 0, "magnetic_order": "none"}, "notes_on_the_results": {"notes": ["Charges from +1 to −1 were calculated, in a supercell of 48 atoms whose images lie 11.3 Å apart. There, at one mean-value k-point, away from Γ, VASP relaxed eleven defect structures with PBEsol, and then, with r²SCAN+rVV10, the best at each charge that the defect held. A relaxation stops, often at its first step in the second functional, once it is predicted to gain under 4 meV more in the first or 8 meV in the second, and that gain is counted. One that runs out of steps may have up to 50 meV left. The size correction (after Kumagai and Oba) uses a static permittivity of 8 to 24 by axis, from our DFT code's perturbation theory with r²SCAN. That functional gives this crystal a direct gap of only 0.49 eV, so the permittivity is a rough one, from a coarse k-mesh that avoids the points of high symmetry. Of three sites it is on the one that is lowest at a charge of +1, by 0.06 and 0.53 eV in PBEsol. Its other charges were started only there, and on another site its levels may differ.", "Aligned by the mean electrostatic potential, HSE06's valence-band top lies 0.19 eV below r²SCAN+rVV10's, and its conduction-band bottom 0.15 eV above r²SCAN+rVV10's, whose gap is 0.43 eV with the supercell's settings. These values leave out spin–orbit coupling, which narrows the ground state's gap by 0.13 eV. Unless it is said below, a deep level stays put while those edges move, so its depth changes by that edge's shift.", "The level (+1/−1) takes more than one electron at once, but there the charge 0 lies 0.04 eV higher by a hydrogen-like estimate, so near that a negative U isn't shown.", "At a charge of +1, it has 1 Hf at 1.93 Å and 2 Ag at 3.02 Å, where Te had 1 Hf at 2.81 Å, 3 Ag at 2.84 to 2.89 Å and 2 Cs at 3.79 Å (of which 2 Cs are now 4.64 to 4.68 Å away and 1 Ag is now 3.47 Å away), and lies 1.1 Å off the site. At a charge of −1, it has 1 Hf at 1.97 Å, where Te had 1 Hf at 2.81 Å, 3 Ag at 2.84 to 2.89 Å and 2 Cs at 3.79 Å (of which 2 Cs are now 4.19 to 4.23 Å away and 3 Ag are now 3.20 to 4.42 Å away), and lies 1.3 Å off the site.", "The level (+1/−1) lies so near the conduction-band bottom that the charge −1 may not be stable. Only the nearest neighbours are listed, so longer bonds may be left out."], "on_the_method": {"known_error": "Twenty donors' levels were 0.15 eV from measured ones on average, but the seven deeper than 0.1 eV were 0.4 off and the worst 1.4; formation energies were 0.5 eV off for Schottky and Frenkel pairs, nearly all in halides, and a like calculation of neutral oxygen vacancies was 0.8 eV off."}}, "run_times": {"this_property": ["Our DFT code, r²SCAN single point (12 atoms, 24 k-points): 13 s on 4 vCPUs (Intel Xeon).", "Our DFT code, r²SCAN single point (12 atoms, 120 k-points): 12 s on 16 vCPUs (Intel Xeon).", "Our DFT code, r²SCAN single point with band energies (12 atoms, 60 k-points, bands at 118 k-points): 37 s on 16 vCPUs (Intel Xeon).", "Our DFT code, r²SCAN single point with band energies, 2 runs (12 atoms): 26 s (48 k-points, bands at 4 k-points) and 41 s (60 k-points, bands at 21 k-points) on 4 vCPUs (Intel Xeon).", "Our DFT code, HSE06 single point, 2 runs (12 atoms, 48 k-points): 2.1 to 2.3 min each on 32 vCPUs (Intel Xeon).", "Our DFT code, r²SCAN DFPT permittivity and Born charges with their ground state (12 atoms, 30 k-points): 3.0 min on 16 vCPUs (AMD EPYC).", "Our DFT code, r²SCAN DFPT Γ-point phonons with their ground state (12 atoms, 30 k-points): 29 min on 16 vCPUs (Intel Xeon).", "pydefect, finite-size charge corrections, 10 runs: 2 to 4 s each on 4 vCPUs (Intel Xeon), summing to 25 s.", "Its runs, timed or not, include those on the perfect crystal, and any on an element, but not those behind its hull of competing phases."]}}